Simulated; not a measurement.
{"material": "amorphous Ta₂O₅", "defect": "Cd in place of Ta", "method": "These results are calculated by density functional theory, in the hybrid HSE06 unless a key names another functional. The film is modelled by 6 periodic cells, with no surface, which were chosen from 8 for a low energy and a wide gap. First the learned potential PET-MAD-S 1.6 quenched them from the melt at about 70 K/ps, with springs to keep hot anions from pairing. r²SCAN then aged each by keeping whichever of over 100 local disturbances lowered it, and r²SCAN+rVV10 relaxed it to zero stress. Plain r²SCAN then relaxed its atoms once more. Each site is a random Ta atom of a cell. The film only relaxes about the defect, and isn't melted or annealed with it, so an impurity that was there during growth may be bonded otherwise. Our plane-wave PAW DFT code relaxed each charge at fixed volume and spin, first in r²SCAN (500 eV) from distorted starts and from the neighbouring charges' structures, and then in HSE06 (450 eV) from the best of those, at Γ. Spin–orbit coupling and zero-point motion are left out. Charged cells have Kumagai and Oba's correction, and vertical levels that of Gake et al., both in our own code, with the film's dielectric constants from perturbation theory in r²SCAN, at Γ in one to three of its cells.", "known_error": "In our tests, mostly on vacancies, H and main-group guests in oxides and nitrides, a site's thermodynamic level in HSE06 moved by 0.05 eV in VASP at the same structures (root mean square), by 0.2 in a cell four times as large, and by 0.2 with 60% more starts, which moved a mean of six sites by 0.1. Most hardly moved, and a few by 1 eV or more. Those starts moved HSE06's vertical levels by 0.4 eV, and formation energies in both HSE06 and r²SCAN by 0.2, apart from two sites in Si₃N₄. Where we compared them, HSE06's gaps of such cells lay from about 1.5 eV under measured ones (SiO₂ and AlN) to about 1 over (Nb₂O₅), so whether a level near an edge is in a real film's gap isn't settled.", "check_against_measurements": "In HSE06, eleven vertical levels in amorphous oxides were 0.9 eV from measured absorption, photoemission and detrapping energies (root mean square), which misses our bar of 0.6, though an absorption also has the attraction that these leave out. The error in a change was 1.2 eV, against 2.1 for predicting none. HSE06's thermodynamic levels in two silicate glasses failed against redox potentials in melts: under 80% of pairs were in order, and changes were worse than predicting none. A melt compensates each charge and these cells don't, and the errors follow the defect's charge, by about 1 eV for each unit.", "definitions": "A level is the Fermi level at which two relaxed charges are equal in energy, whatever barrier lies between them. A vertical level keeps the atoms of its first charge, and has no attraction between electron and hole. Each method's edges are its own highest filled and lowest empty levels of the same cell with nothing added. They can be tail states, and they and the film's own traps can lie on the miscoordinated atoms that a fast quench leaves. U is the level at which a charge gains an electron less that at which it loses one. It is given only at sites where every carrier is on or beside the defect, and the spin on the Cd changes in both steps with no bond between anions made or broken, so its mean needn't be the difference of the mean levels. A carrier counts as spread if under about half of it lies in a sphere of 15 atoms' volume. So small a cell can't hold a shallow, hydrogen-like state. A state with no unpaired electron is spin-restricted. Each method has its own state of each charge, which is the lowest that it found, except that one with a spread carrier has to be 0.7 eV lower to count, and one with a carrier trapped elsewhere 0.5 eV. Charges that weren't tried can be lower, as the film itself can trap further carriers. A bond is any contact within 0.45 Å of the covalent radii's sum that no third atom bridges at over 80°. Formation energies have the Fermi level at the method's own valence edge, and exchange atoms with hcp Cd and bcc Ta. They leave out what the glass itself gained, where undoing the defect shows a gain. If the Cd held all the change, its formal valence would be the charge plus 5. An atom's spin or share is that in its Voronoi cell.", "charges_tried": ["−1", "−2", "−3"], "site": "2 of 6", "place_angstrom": [11.29, 4.23, 10.46], "bonds_of_the_Ta_that_was_there_in_r2scan": "O at 1.88, O at 1.99, O at 2.01, O at 2.12, O at 2.20, O at 2.26, O at 2.29, O at 2.35 Å", "the_host_cells_atoms_by_number_of_bonds_in_r2scan": {"O": {"2": 39, "3": 36}, "Ta": {"5": 3, "6": 19, "7": 7, "8": 1}}, "structure_before_relaxing_made_from_the_r2scan_host": {"lattice_angstrom": [[10.972, 0.326, 0.178], [0.326, 10.692, 0.306], [0.178, 0.302, 11.403]], "positions_angstrom": {"O1": [9.12, 1.11, 5.41], "O2": [6.64, 9.66, 9.04], "O3": [6.94, 6.23, 7.43], "O4": [2.41, 11.3, 6.2], "O5": [-0.69, 6.85, 5.86], "O6": [0.71, 10.57, 8.87], "O7": [4.7, 2.61, 10.35], "O8": [5.0, 7.22, 8.99], "O9": [5.05, 10.96, 4.93], "O10": [4.13, 5.21, 5.41], "O11": [1.78, 2.2, 9.85], "O12": [7.24, 2.14, 0.61], "O13": [6.12, 8.64, 3.87], "O14": [2.3, 6.56, 7.61], "O15": [3.1, 6.68, 10.69], "O16": [1.21, -0.17, 0.06], "O17": [9.2, 5.9, 4.28], "O18": [11.85, 8.94, 10.78], "O19": [10.72, 2.73, 11.84], "O20": [6.11, 3.66, 3.48], "O21": [3.36, 7.73, 4.37], "O22": [10.75, 1.38, 3.61], "O23": [0.74, 7.41, 3.54], "O24": [1.09, 4.45, 0.43], "O25": [10.9, 8.22, 8.24], "O26": [6.83, 5.93, 4.72], "O27": [7.34, 10.65, 6.46], "O28": [9.76, 2.86, 9.66], "O29": [2.49, 4.42, 9.53], "O30": [5.36, 8.13, 11.57], "O31": [5.08, 6.54, 2.51], "O32": [4.83, 9.87, 7.11], "O33": [9.37, 0.71, 1.64], "O34": [8.5, 4.32, 6.14], "O35": [7.92, 8.31, 6.05], "O36": [9.06, 9.84, 4.25], "O37": [0.17, 4.16, 8.31], "O38": [1.68, 2.04, 1.8], "O39": [10.62, 2.53, 6.91], "O40": [9.73, 5.13, 11.0], "O41": [7.64, 4.14, 8.94], "O42": [5.32, 7.67, 6.09], "O43": [-1.21, 10.54, 10.7], "O44": [2.3, 7.06, 1.43], "O45": [9.37, 5.84, 7.84], "O46": [1.03, 5.11, 5.94], "O47": [9.27, 8.24, 10.52], "O48": [0.05, 4.51, 2.79], "O49": [8.17, 2.11, 7.61], "O50": [3.13, 0.96, 8.37], "O51": [4.05, 9.06, 2.14], "O52": [7.53, 6.54, 10.31], "O53": [1.52, 9.93, 2.88], "O54": [2.13, 5.14, 3.78], "O55": [3.35, 3.11, 3.4], "O56": [2.87, 3.1, 7.06], "O57": [10.34, 6.9, 1.13], "O58": [4.72, 1.64, 1.7], "O59": [1.23, 2.74, 4.7], "O60": [5.44, 5.37, 10.97], "O61": [3.26, 9.29, 9.56], "O62": [6.61, 10.23, 1.36], "O63": [3.38, 4.55, 1.39], "O64": [5.05, 10.72, 10.9], "O65": [4.38, 2.5, 5.35], "O66": [4.72, 4.62, 8.47], "O67": [7.19, 1.25, 9.94], "O68": [7.52, 7.62, 1.45], "O69": [7.94, 5.13, 1.75], "O70": [11.21, 10.17, 6.13], "O71": [0.66, 6.06, 9.71], "O72": [6.82, 1.14, 3.43], "O73": [8.72, 3.01, 3.49], "O74": [9.09, 10.19, 8.16], "O75": [5.35, 1.66, 7.69], "Ta76": [2.46, 8.34, 2.86], "Ta77": [4.45, 6.31, 12.17], "Ta78": [7.82, 4.61, 3.48], "Ta79": [5.12, 9.08, 9.89], "Ta80": [0.24, 5.82, 4.24], "Ta81": [0.33, 6.09, 7.58], "Ta82": [2.77, 3.79, 5.21], "Ta83": [5.98, 8.61, 1.94], "Ta84": [0.95, 6.64, -0.04], "Ta85": [8.39, 6.34, 6.15], "Ta86": [1.78, 3.88, 2.24], "Ta87": [0.42, 0.71, 1.55], "Ta88": [5.6, 1.16, 0.05], "Ta89": [8.83, 1.56, -0.27], "Ta90": [9.37, 9.85, 6.15], "Ta91": [8.78, 6.74, 11.74], "Ta92": [8.68, 1.03, 3.46], "Ta93": [0.26, 1.14, 5.36], "Ta94": [10.26, 9.46, 9.58], "Ta95": [5.11, 2.06, 3.51], "Ta96": [3.45, 2.87, 8.94], "Ta97": [7.32, 11.47, 8.37], "Ta98": [3.45, 6.04, 8.92], "Ta99": [6.5, 5.53, 9.11], "Ta100": [6.09, 9.38, 5.7], "Ta101": [3.84, 0.93, 6.44], "Ta102": [4.97, 6.63, 4.59], "Ta103": [2.15, 10.82, 9.91], "Ta104": [9.28, 3.69, 7.79], "Cd105": [11.29, 4.23, 10.46]}}, "gap_in_hse06_ev": 4.84, "gap_in_r2scan_ev": 3.73, "levels": [{"charges": "−1/−2", "above_valence_edge_in_hse06_ev": 2.04, "below_conduction_edge_in_hse06_ev": 2.8, "above_valence_edge_in_r2scan_ev": 1.15, "notes_on_hse06": ["Here a carrier lies mainly on the film's atoms beyond the defect's first neighbours at charge −1, in a trap that the film has anyway or that the defect made."]}, {"charges": "−2/−3", "above_valence_edge_in_hse06_ev": 1.47, "below_conduction_edge_in_hse06_ev": 3.38, "above_valence_edge_in_r2scan_ev": 0.68, "notes_on_hse06": ["Here the spin changes on the atoms beside the Cd, and hardly on the Cd itself."]}, {"charges": "−1/−3", "above_valence_edge_in_hse06_ev": 1.76, "below_conduction_edge_in_hse06_ev": 3.09, "above_valence_edge_in_r2scan_ev": 0.92, "notes_on_hse06": ["Here a carrier lies mainly on the film's atoms beyond the defect's first neighbours at charge −1, in a trap that the film has anyway or that the defect made."]}], "vertical_levels": [{"from_charge": "−2", "to_charge": "−3", "above_valence_edge_in_hse06_ev": 3.42, "below_conduction_edge_in_hse06_ev": 1.42}], "states_in_hse06": [{"charge": "−1", "unpaired_electrons": 0, "carriers": "some trapped elsewhere in the film", "lowest_of_the_charges_tried_at_fermi_levels": "below 1.76 eV", "formation_energy_in_r2scan_ev": 10.56, "correction_included_in_hse06_ev": 0.25, "bonds_of_the_added_Cd": "O at 2.20, O at 2.23, O at 2.27, O at 2.32, O at 2.46, O at 2.49, O at 2.49 Å", "new_bonds_between_anions": ["O5–O45 at 1.43 Å"], "trapped_pairs": [{"what": "two holes, in a new bond", "mainly_on": [{"atom": "O5", "from_the_added_atom_angstrom": 6.1, "bonds": "O at 1.43, Ta at 2.26, Ta at 2.28 Å"}, {"atom": "O45", "from_the_added_atom_angstrom": 5.0, "bonds": "O at 1.43, Ta at 2.06, Ta at 2.10 Å"}]}], "other_minima": [{"uncorrected_energy_over_this_in_hse06_ev": 0.25, "unpaired_electrons": 0}, {"uncorrected_energy_over_this_in_hse06_ev": 0.5, "unpaired_electrons": 0}], "unpaired_electrons_tried_in_either_method": [0, 2], "starts": {"HSE06": 5, "r²SCAN": 28}, "largest_force_ev_per_angstrom": 0.018, "relaxed_positions_of_atoms_that_moved_over_0.15_angstrom": {"O2": [6.57, 9.57, 8.95], "O3": [7.03, 6.34, 7.75], "O4": [2.43, 11.36, 5.96], "O5": [-0.65, 7.46, 5.63], "O6": [0.74, 10.69, 8.99], "O8": [4.96, 7.08, 9.13], "O11": [2.17, 1.92, 10.02], "O14": [2.48, 6.49, 7.44], "O15": [3.24, 6.51, 10.83], "O18": [11.97, 9.03, 10.73], "O19": [10.61, 2.54, 11.86], "O20": [6.1, 3.65, 3.32], "O24": [1.19, 4.74, 0.57], "O25": [11.11, 8.39, 8.17], "O26": [6.68, 5.77, 4.65], "O28": [9.57, 2.65, 9.64], "O29": [2.47, 4.19, 9.28], "O32": [4.75, 9.79, 6.97], "O33": [9.34, 0.59, 1.73], "O34": [8.49, 4.63, 6.52], "O37": [-0.45, 4.69, 8.21], "O38": [1.57, 2.13, 1.74], "O40": [9.77, 5.35, 11.03], "O41": [7.66, 4.21, 9.08], "O42": [5.51, 7.53, 6.08], "O43": [-1.26, 10.38, 10.79], "O44": [2.31, 7.25, 1.39], "O45": [9.7, 6.93, 6.78], "O46": [0.86, 5.35, 5.93], "O47": [9.45, 8.12, 10.33], "O49": [7.97, 2.13, 7.51], "O50": [3.06, 0.78, 8.22], "O52": [7.42, 6.71, 10.44], "O55": [3.26, 2.97, 3.42], "O56": [2.95, 2.94, 6.98], "O57": [10.42, 7.13, 1.12], "O59": [1.11, 2.88, 4.84], "O60": [5.6, 5.17, 11.23], "O61": [3.33, 9.13, 9.53], "O63": [3.43, 4.59, 1.62], "O71": [1.21, 6.27, 9.54], "Ta77": [4.55, 6.23, 12.25], "Ta81": [0.51, 6.25, 7.65], "Ta85": [7.82, 6.41, 6.11], "Ta96": [3.56, 2.64, 8.9], "Ta98": [3.32, 5.92, 8.99], "Ta99": [6.45, 5.51, 9.39], "Ta102": [4.81, 6.66, 4.59], "Ta103": [2.23, 10.67, 9.99], "Ta104": [9.21, 3.55, 7.92], "Cd105": [11.45, 4.06, 10.46]}}, {"charge": "−2", "unpaired_electrons": 1, "carriers": "on or beside the defect", "formation_energy_in_r2scan_ev": 11.72, "correction_included_in_hse06_ev": 0.27, "bonds_of_the_added_Cd": "O at 2.19, O at 2.27, O at 2.28, O at 2.30, O at 2.34, O at 2.41 Å", "atoms_with_most_spin": [{"atom": "O40", "spin": 0.91, "from_the_added_atom_angstrom": 2.3, "bonds": "Ta at 2.00, Cd at 2.34 Å"}], "other_minima": [{"uncorrected_energy_over_this_in_hse06_ev": 0.68, "unpaired_electrons": 1}], "unpaired_electrons_tried_in_either_method": [1], "starts": {"HSE06": 4, "r²SCAN": 16}, "largest_force_ev_per_angstrom": 0.022, "relaxed_positions_of_atoms_that_moved_over_0.15_angstrom": {"O4": [2.43, 11.3, 6.0], "O5": [-1.0, 7.48, 5.38], "O6": [0.77, 10.72, 9.03], "O7": [4.89, 2.61, 10.31], "O11": [2.25, 1.91, 10.1], "O14": [2.44, 6.35, 7.43], "O15": [3.26, 6.54, 10.8], "O16": [1.28, -0.28, 0.22], "O19": [10.64, 2.52, 11.85], "O20": [6.02, 3.73, 3.31], "O22": [10.72, 1.57, 3.61], "O23": [0.77, 7.51, 3.37], "O24": [1.22, 4.73, 0.56], "O25": [11.25, 8.41, 8.18], "O28": [9.55, 2.62, 9.67], "O29": [2.59, 4.19, 9.39], "O33": [9.38, 0.6, 1.76], "O34": [8.73, 4.54, 6.46], "O35": [7.69, 8.36, 6.12], "O36": [8.87, 9.92, 4.23], "O37": [-0.18, 4.37, 8.3], "O38": [1.56, 2.2, 1.75], "O39": [10.63, 2.32, 7.07], "O40": [9.74, 5.33, 11.06], "O43": [-1.22, 10.35, 10.77], "O44": [2.33, 7.3, 1.34], "O45": [9.44, 6.71, 7.75], "O46": [0.58, 5.5, 5.96], "O47": [9.43, 8.2, 10.31], "O49": [8.04, 2.07, 7.53], "O50": [3.06, 0.81, 8.24], "O53": [1.62, 10.12, 3.09], "O54": [2.02, 5.13, 3.93], "O55": [3.24, 3.0, 3.43], "O56": [2.98, 2.95, 7.01], "O59": [1.14, 2.87, 4.95], "O60": [5.62, 5.23, 11.1], "O63": [3.46, 4.69, 1.66], "O67": [7.18, 1.08, 9.93], "O68": [7.61, 7.81, 1.44], "O69": [7.93, 5.31, 1.72], "O71": [1.2, 6.23, 9.58], "O73": [8.61, 3.11, 3.51], "Ta76": [2.46, 8.49, 2.85], "Ta77": [4.62, 6.24, 12.18], "Ta78": [7.73, 4.72, 3.4], "Ta80": [0.13, 6.0, 4.18], "Ta81": [0.38, 6.18, 7.75], "Ta84": [1.09, 6.7, -0.02], "Ta85": [8.41, 6.5, 6.19], "Ta86": [1.72, 4.02, 2.25], "Ta89": [8.81, 1.38, -0.24], "Ta90": [9.4, 9.68, 6.03], "Ta91": [8.78, 6.97, 11.67], "Ta94": [10.41, 9.53, 9.47], "Ta96": [3.62, 2.64, 8.91], "Ta98": [3.35, 5.91, 8.95], "Ta103": [2.26, 10.68, 10.05], "Ta104": [9.31, 3.49, 7.9], "Cd105": [11.56, 3.97, 10.49]}}, {"charge": "−3", "unpaired_electrons": 0, "lowest_of_the_charges_tried_at_fermi_levels": "above 1.76 eV", "formation_energy_in_r2scan_ev": 12.39, "correction_included_in_hse06_ev": 0.54, "bonds_of_the_added_Cd": "O at 2.19, O at 2.23, O at 2.29, O at 2.29, O at 2.31, O at 2.51 Å", "unpaired_electrons_tried_in_either_method": [0], "starts": {"HSE06": 3, "r²SCAN": 11}, "largest_force_ev_per_angstrom": 0.028, "relaxed_positions_of_atoms_that_moved_over_0.15_angstrom": {"O4": [2.42, 11.32, 6.01], "O5": [-1.02, 7.5, 5.37], "O6": [0.75, 10.72, 9.01], "O7": [4.87, 2.58, 10.33], "O11": [2.21, 1.89, 10.11], "O14": [2.43, 6.31, 7.45], "O15": [3.27, 6.55, 10.83], "O16": [1.28, -0.28, 0.24], "O18": [12.02, 9.07, 10.7], "O19": [10.63, 2.48, 11.82], "O20": [6.02, 3.72, 3.34], "O22": [10.71, 1.58, 3.61], "O23": [0.8, 7.54, 3.42], "O24": [1.23, 4.8, 0.59], "O25": [11.27, 8.42, 8.12], "O28": [9.52, 2.57, 9.65], "O29": [2.56, 4.18, 9.44], "O33": [9.39, 0.57, 1.76], "O34": [8.71, 4.54, 6.45], "O35": [7.69, 8.37, 6.14], "O36": [8.85, 9.92, 4.24], "O37": [-0.18, 4.36, 8.29], "O38": [1.52, 2.24, 1.73], "O39": [10.6, 2.34, 7.06], "O40": [9.71, 5.29, 11.04], "O41": [7.74, 4.25, 8.98], "O43": [-1.26, 10.29, 10.76], "O44": [2.3, 7.36, 1.34], "O45": [9.44, 6.71, 7.73], "O46": [0.58, 5.53, 5.97], "O47": [9.55, 8.07, 10.24], "O48": [-0.01, 4.67, 2.81], "O49": [8.01, 2.09, 7.52], "O50": [3.04, 0.81, 8.25], "O52": [7.45, 6.73, 10.28], "O53": [1.66, 10.16, 3.1], "O54": [2.02, 5.14, 3.95], "O55": [3.23, 3.0, 3.44], "O56": [2.97, 2.97, 7.03], "O57": [10.4, 7.13, 1.06], "O59": [1.12, 2.89, 4.96], "O60": [5.64, 5.21, 11.13], "O61": [3.35, 9.16, 9.54], "O63": [3.46, 4.71, 1.68], "O67": [7.17, 1.07, 9.92], "O68": [7.64, 7.72, 1.47], "O71": [1.2, 6.25, 9.59], "O73": [8.6, 3.1, 3.53], "Ta76": [2.51, 8.54, 2.84], "Ta77": [4.63, 6.24, 12.18], "Ta78": [7.73, 4.71, 3.41], "Ta80": [0.13, 6.04, 4.19], "Ta81": [0.38, 6.19, 7.77], "Ta85": [8.4, 6.5, 6.19], "Ta86": [1.72, 4.05, 2.26], "Ta89": [8.81, 1.34, -0.25], "Ta90": [9.4, 9.69, 6.04], "Ta91": [8.88, 6.76, 11.59], "Ta94": [10.41, 9.49, 9.46], "Ta96": [3.59, 2.63, 8.95], "Ta98": [3.33, 5.89, 8.99], "Ta103": [2.23, 10.65, 10.04], "Ta104": [9.29, 3.51, 7.92], "Cd105": [11.49, 4.05, 10.55]}}]}